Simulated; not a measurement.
{"formula": "K2MnS2", "space_group": "Ibam", "property": "altermagnetism and spin splitting", "method": {"name": "r²SCAN+rVV10", "program": "dft", "known_error": "Its classing of a given order agreed with a second analysis for all 137 antiferromagnets in our tests, so it is as sure as the calculated order and structure."}, "notes": ["These values belong to the calculated collinear order, which may well not be the real one, and another order would have others.", "The remaining notes are on the crystal's structure and ground state.", "Without a U, the gap in r²SCAN+rVV10 of a compound with moments on an open d shell can be several times too narrow.", "r²SCAN+rVV10 can choose the wrong magnetic order, or give one to a crystal that really has none."], "values": {"is_altermagnet": false, "largest_spin_moment_within_a_sphere_μB": 4.03}, "measured": ["Measured: ordered moment 2.279 μB (orthorhombic K2MnS2 type, single crystal, for Mn, 4 K, single-crystal neutron diffraction)."], "structure": {"cell": {"a": 6.86, "b": 12.575, "c": 6.055}, "sites": [["K", "8j", 0.1564, 0.3527, 0], ["Mn", "4a", 0, 0, 0.25], ["S", "8j", 0.195, 0.1035, 0]], "relaxed_in": "r²SCAN+rVV10", "starting_structure": "a measured one from the Crystallography Open Database"}, "ground_state": {"method": "r²SCAN+rVV10", "program": "dft", "energy_above_hull_meV_per_atom": 0, "magnetic_order": "antiferromagnetic"}, "notes_on_the_results": {"notes": ["In the calculated order, spins are opposed in all of the Mn–Mn pairs at 3.03 Å. The real crystal's pattern can be another.", "It isn't an altermagnet, since an inversion takes one spin's atoms to the other's, which makes the two spins' bands the same at every k-point. None of the orders that were searched is one."]}}